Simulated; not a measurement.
{"formula": "NiSe2O5", "space_group": "C2/c", "property": "magnetic ordering temperature, exchange couplings and magnons", "method": {"name": "r²SCAN+U+rVV10 (U = 2.4 eV on Ni) fit to collinear orders' energies, with a classical Monte Carlo", "program": "The DFT code and UppASD 6.0.2", "known_error": "On oxides and fluorides with a U it was mostly too low, and came within a quarter of the measured ordering temperature for 7 of 9 in our first test but only 1 of 11 in a second, where it gave 0.1 to 2 times the measured one, and it was far too high for a ferromagnetic iodide."}, "notes": ["These values belong to the calculated collinear order, which may well not be the real one, and another order would have others.", "The couplings are from the energies of collinear orders, with the relaxed crystal held. 16 runs were made, in cells of up to 32 atoms. The k-meshes have 24 to 45 points.", "The model leaves out anisotropy, which can hold a collinear order against a small gain.", "The Curie–Weiss temperature is much rougher than an ordering temperature, and can have the wrong sign where couplings compete.", "A coupling's neighbours are the number of such pairs that an atom of its first site has, on average.", "With the same couplings, quantum spins S would have mean-field and Curie–Weiss temperatures (S + 1)/S times as large as these classical ones.", "With a U the couplings and magnons may still be too strong. Classical spins order too low, which can hide that in the temperature.", "The remaining notes are on the crystal's structure and ground state.", "In our tests on oxides of divalent Mn or Ni, the gap in r²SCAN with a U was mostly too narrow, by up to 1.8 eV.", "r²SCAN+U+rVV10 can choose the wrong magnetic order, or give one to a crystal that really has none."], "caution": "Some of these results are doubtful; see the notes after them.", "structure": {"cell": {"a": 12.498, "b": 4.624, "c": 7.831, "beta": 113.49}, "sites": [["Ni", "4a", 0, 0, 0], ["Se", "8f", 0.1447, 0.4667, 0.3386], ["O", "4e", 0, 0.672, 0.25], ["O", "8f", 0.1275, 0.2522, 0.1597], ["O", "8f", 0.1296, 0.2295, 0.4889]], "relaxed_in": "r²SCAN+U+rVV10 (U = 2.4 eV on Ni)", "starting_structure": "a calculated one from the Open Quantum Materials Database"}, "values": {"neel_temperature_K": null, "mean_field_temperature_K": null, "curie_weiss_temperature_K": -11, "model_keeps_the_order": false, "magnon_bandwidth_meV": null, "mean_spins_with_what_they_induce_μB": {"Ni": 2.0}, "chief_couplings": [{"pair": "Ni–Ni", "distance_Å": 3.92, "neighbours": 2, "spins": "opposed", "J_meV": -1.31}, {"pair": "Ni–Ni", "distance_Å": 6.06, "neighbours": 4, "spins": "parallel", "J_meV": 0.21}, {"pair": "Ni–Ni", "distance_Å": 6.34, "neighbours": 4, "spins": "half opposed", "J_meV": -0.02}, {"pair": "Ni–Ni", "distance_Å": 6.66, "neighbours": 2, "spins": "half opposed", "J_meV": -0.49}]}, "ground_state": {"method": "r²SCAN+U+rVV10", "program": "dft", "energy_above_hull_meV_per_atom": 63, "magnetic_order": "antiferromagnetic"}, "notes_on_the_results": {"notes": ["They are fitted to E = −Σ J e·e over pairs of unit vectors, so a positive J favours parallel spins. There are 7 couplings, out to 7.8 Å, which take in those of longer bonds. Of the couplings, 3 are too small to tell from none, and taken as none. The fit misses the energies by 0.02 meV per spin, where those energies span 3.5 meV per spin.", "All of one atom's couplings add up to: Ni +3.47 meV. In such a sum each counts as positive where it favours this order. In the model, parallel spins lie 3.1 meV per spin above this order, with the structure held.", "Cooled in UppASD, the model ends in a spiral or canted state, 0.07 meV per spin below this order. That gain is 3.7% of the cooled state's energy. In that state the Ni–Ni pairs at 6.66 Å that are parallel in this order have a mean cosine of −0.27, and the Ni–Ni pairs at 6.66 Å that are opposed in this order have a mean cosine of −0.27.", "In a classical Monte Carlo (UppASD) the cooled state orders at 6.1 K, against 14 K in mean field. Since that state isn't the collinear order that was calculated, neither of its temperatures is given as a value.", "The remaining notes are on the crystal's structure and ground state.", "The crystal lies 63 meV per atom above another structure of this formula, one from Alexandria in space group Pbcn."]}, "run_times": {"this_property": ["r²SCAN+U+rVV10 single point, 15 runs (spin-polarised): from 9 s (16 atoms, 45 k-points) to 49 s (32 atoms, 36 k-points) on 16 vCPUs, summing to 6.1 min.", "r²SCAN+U+rVV10 single point (16 atoms, 45 k-points, spin-polarised): 16 s on 4 vCPUs (Intel Xeon).", "UppASD, classical Heisenberg Monte Carlo temperature scan with the model's ground state (4 spins and 24 couplings per cell, supercells of some thousands of spins): 20 s on 16 vCPUs (Intel Xeon).", "Together these used 1.7 vCPU-hours."]}}